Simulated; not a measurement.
{"formula": "MnZrV2O6", "space_group": "P1", "property": "band gap and magnetic moments under pressure", "method": {"name": "r²SCAN+U (U = 1.7 eV on Mn and 1 eV on V), from cells of slightly less and more volume with the shape and atoms relaxed, at 0 K", "program": "dft", "known_error": "In our tests of r²SCAN on nine mostly stiff crystals without moments, the gap's dE/d ln V was on average 1.0 eV from the measured one and its dE/dP 7 meV per GPa, though a soft crystal's error per GPa can be many times that, and those tests say nothing of a magnet's slopes."}, "notes": ["The remaining notes are on the crystal's structure and ground state.", "In our tests on oxides, the gap in r²SCAN with a U missed measured ones by 0.5 eV on average, and was about as often too wide as too narrow.", "r²SCAN+U can choose the wrong magnetic order, or give one to a crystal that really has none."], "values": {"gap_slope_with_pressure_meV_per_GPa": -12.3, "gap_slope_with_log_volume_eV": 2.26, "least_direct_gap_slope_with_log_volume_eV": 2.03, "log_moment_slope_with_log_volume": 0.18, "hydrostatic_bulk_modulus_GPa": 183}, "structure": {"cell": {"a": 5.226, "b": 5.243, "c": 5.515, "alpha": 89.34, "beta": 117.98, "gamma": 119.82}, "sites": [["Mn", "1a", 0, 0, 0], ["Zr", "1a", 0.9984, 0.4945, 0.4847], ["V", "1a", 0.576, 0.2864, 0.8586], ["V", "1a", 0.5754, 0.7887, 0.356], ["O", "1a", 0.069, 0.4101, 0.1448], ["O", "1a", 0.0877, 0.1742, 0.6431], ["O", "1a", 0.4684, 0.8943, 0.6377], ["O", "1a", 0.4918, 0.0703, 0.1499], ["O", "1a", 0.7345, 0.5561, 0.6367], ["O", "1a", 0.7364, 0.6625, 0.1548]], "relaxed_in": "r²SCAN+U (U = 1.7 eV on Mn and 1 eV on V)", "starting_structure": "a calculated one from the Alexandria database"}, "ground_state": {"method": "r²SCAN+U", "program": "dft", "energy_above_hull_meV_per_atom": 82, "band_gap_eV": 1.07, "magnetic_order": "ferrimagnetic"}, "notes_on_the_results": {"notes": ["With 2% less and more volume (steps of 0.02 in ln V), and the shape and atoms relaxed, in the same magnetic order, the pressure changes by +3.80 and −3.51 GPa, which is a bulk modulus of 183 GPa. Each 1% of volume changes a by 0.26%, b by 0.25% and c by 0.42%, and the angles too.", "The r²SCAN+U gap changes by −46 meV when squeezed and by +44 meV when stretched, so dE/d ln V is 2.26 eV and dE/dP is −12.3 meV per GPa.", "The least direct gap changes by −41 meV when squeezed and by +40 meV when stretched, so its dE/d ln V is 2.03 eV and its dE/dP is −11.1 meV per GPa.", "The integral of the spin density's size, which is 0.89 μB per atom, changes by −0.37% when squeezed and by +0.37% when stretched, so d ln m/d ln V is 0.18. The net moment doesn't change."]}, "run_times": {"this_property": ["r²SCAN+U relaxation in a fixed cell, 9 runs (10 atoms, 7×7×7 k-mesh, spin-polarised): from 35 s (2 steps) to 3.0 min (5 steps) on 16 vCPUs, summing to 15 min.", "r²SCAN+U single point with band energies, 3 runs (10 atoms, 7×7×7 k-mesh, spin-polarised): from 28 s (bands at 130 k-points) to 39 s (bands at 160 k-points) on 16 vCPUs (Intel Xeon), summing to 1.7 min.", "Together these used 4.4 vCPU-hours."]}}